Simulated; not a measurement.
{"series": "Guests making the same hops into vacancies of amorphous Ta₄₀W₃₅Si₂₅, in which only the guest changes", "guest": "La", "host": "amorphous Ta₄₀W₃₅Si₂₅", "what": "One La atom on a site of Ta or W, hopping into a vacancy of that site's element beside it. A real glass needn't diffuse by vacancies, which can close up, above all when it's warm.", "method": "Plane-wave PAW DFT in our DFT code, in neutral cells at the host's own lattice, with a Gaussian smearing of 0.1 eV and no vibrational terms. r²SCAN relaxed the atoms to about 0.025 eV/Å, and ran climbing-image elastic bands to 0.06, at the one k-point (¼, ¼, ¼) and without the program's default test that a top has only one unstable direction. Its energies are single points with a search for lower electronic states, on a shifted 2×2×2 mesh, with a smooth cutoff centred on 510 eV, and are extrapolated to no smearing. PBEsol and RPBE have the same structures, scaled to the host's volume in that functional, with no relaxation or search of their own, so a very low barrier can come out negative. They start from r²SCAN's state, or for a foreign guest from V to Ni afresh, with a moment on it.", "search": "The learned potential PET-MAD-S 1.6 tried 24 random vacancies, each with up to three of its nearest like atoms. 22 stayed open at both ends of a hop with a barrier, and each took its easiest such hop. r²SCAN ran 12 of them for the host's own atom, and these are among those that it confirmed. So they aren't a fair sample of all its sites, and probably favour that atom over a guest. A guest starts from that atom's band. The potential also relaxed three bowed paths for it, and r²SCAN ran the lowest that went another way, if that was about as low. Other neighbours' hops, and the vacancy's way back round the guest, weren't tried.", "definitions": "The substitution energy is that of exchanging a host atom for the guest, with both elements as reservoirs. It and the binding count from any lower state to which the host relaxed once its atom was put back (host_settled_by_eV). A vacancy's formation energy is against its own element too. The binding is positive where the guest makes the vacancy cheaper to form. The barrier is the path's top over its start. The activation over the host's own atom is the guest's barrier, less that atom's on the same hop and less the binding. An element's reference is its crystal, relaxed in each functional: double hexagonal close-packed La; body-centred cubic Ta; body-centred cubic W. A rate is (kT/h) exp(−barrier/kT), with that prefactor assumed, for a guest that is already at the start. It ignores the hop back, and so is no rate of diffusion. Neighbours lie within 0.45 Å of the sum of the two covalent radii. Charges and volumes are Bader's, and are null where the program warned of unstable basins at or beside the guest, and for Be, whose charges proved erratic. Moments are Hirshfeld's, and in a host that is otherwise no magnet a small one on the cell alone may be an artefact. atoms_near lists those within 3.6 Å of the guest, by their x, y and z from it in Å. band is at the one k-point, and gives each image's distance of the guest from its start in Å, and its energy in eV. Of the other bands, an unfinished one was usually stopped as too high, so its top is no saddle, and one to no well ends under 0.05 eV below its top. band's_warnings are the program's own codes. estimated_change_at_a_relaxed_volume_eV comes from the pressures and the bulk modulus, and isn't included in any value.", "lab_check": "This sort of host hasn't been checked. In metallic glasses, changes between guests in the main method's mean activation over the host's own atom missed those in measured activation energies of diffusion by 105% of their size.", "known_errors": "Sites differ, and one guest's barriers in one host scatter by a median 60% of their mean. A missed path leaves a barrier too high. Twice as many bowed paths from another seed moved 48 barriers by a mean of 0.000 eV (0.0% of their mean size). Going from the one k-point to the mesh moved 1309 barriers of voids and vacancies by a mean of 0.05 eV (5% of their mean size), and a 3×3×3 mesh then moved 16 voids' barriers by a mean of 0.02 eV (1% of their mean size). VASP's r²SCAN, on the same structures, differed from 23 barriers by a mean of 0.005 eV (0.5% of their mean size). The test of a top's order left 13 voids' barriers unchanged, 12 of them in metallic glasses. Three more, in trial cells of nitrides, gave no comparison, as the repeat found a lower start. No larger cell was tried.", "the_host": {"cells": "3 periodic cells with no surface, chosen from four or five for a low energy and no strong Bragg peak, though so small a cell can be partly ordered or demixed. Learned potentials quenched them from the melt (NEP89, under 1 GPa, at about 4 and 60 K/ps). The learned PET-MAD-S 1.6 annealed each briefly and kept whichever of 570 or more local disturbances, swaps of unlike atoms among them, lowered it, and r²SCAN relaxed it to about zero stress. Such a glass can still settle further, and a deposited film can be more porous, less pure or crystalline.", "atoms_in_a_cell": {"Si": 25, "Ta": 40, "W": 35}, "in_r²SCAN_without_spin": {"density_g_cm3": 14.7, "one_cell's_rough_bulk_modulus_GPa": 240, "states_at_the_Fermi_level_per_eV_and_atom": 0.52, "mean_Bader_charges_e": {"Si": -0.92, "Ta": 0.78, "W": -0.23}}}, "over_the_hops": {"on_Ta_sites": {"substitution_energy_eV": {"count": 2, "mean": {"r²SCAN": 3.2, "PBEsol": 2.73, "RPBE": 2.89}, "r²SCAN's_range": [2.96, 3.44], "r²SCAN's_standard_error": 0.24, "methods'_agreement_beyond_0.05_eV": {"on_each_member's_sign": {"agree": 2, "disagree": 0}, "on_each_pair's_order": {"agree": 1, "disagree": 0}}}, "binding_to_the_vacancy_eV": {"count": 1, "mean": {"r²SCAN": 1.97, "PBEsol": 1.74, "RPBE": 1.85}, "methods'_agreement_beyond_0.05_eV": {"on_each_member's_sign": {"agree": 1, "disagree": 0}}}, "barrier_eV": null, "activation_over_the_host's_own_atom_eV": null}, "on_W_sites": {"substitution_energy_eV": {"count": 2, "mean": {"r²SCAN": 2.87, "PBEsol": 2.53, "RPBE": 2.66}, "r²SCAN's_range": [2.76, 2.98], "r²SCAN's_standard_error": 0.11, "methods'_agreement_beyond_0.05_eV": {"on_each_member's_sign": {"agree": 2, "disagree": 0}, "on_each_pair's_order": {"agree": 1, "disagree": 0}}}, "binding_to_the_vacancy_eV": null, "barrier_eV": null, "activation_over_the_host's_own_atom_eV": null}}, "hops": [{"hop": 1, "cell": 1, "between_sites_of": "Ta", "no_barrier": "From both sites the guest relaxed to within 1 Å of one place, so it makes no hop between them.", "no_binding": "The guest's places with and without the vacancy are 2.4 Å apart, so the difference between two sites would count as binding.", "doubts": ["At the start, the guest lies over 1 Å from its place in the hop of the host's own atom."], "substitution_energy_eV": {"r²SCAN": 2.96, "PBEsol": 2.54, "RPBE": 2.7}, "barrier_of_the_host's_own_atom_eV": {"r²SCAN": 0.47, "PBEsol": 0.41, "RPBE": 0.42}, "vacancy's_formation_energy_with_no_guest_eV": {"r²SCAN": 3.08, "PBEsol": 3.1, "RPBE": 2.87}, "in_r²SCAN": {"with_no_vacancy": {"distance_from_the_site_Å": 0.2, "neighbours": {"Si": {"count": 4, "shortest_Å": 2.7, "mean_Å": 2.93}, "Ta": {"count": 6, "shortest_Å": 2.92, "mean_Å": 3.18}, "W": {"count": 5, "shortest_Å": 2.98, "mean_Å": 3.26}}, "charge_e": 0.77, "volume_Å³": 18.7, "moment_μB": 0.0}, "at_the_start": {"neighbours": {"Si": {"count": 3, "shortest_Å": 2.85, "mean_Å": 2.95}, "Ta": {"count": 6, "shortest_Å": 3.09, "mean_Å": 3.44}, "W": {"count": 7, "shortest_Å": 2.94, "mean_Å": 3.37}}, "charge_e": 1.13, "volume_Å³": 19.8, "moment_μB": 0.0, "atoms_near": "Si -1.45 2.29 -0.89; Si -0.46 -2.63 1.05; W 1.07 2.72 -0.36; Ta 1.72 -1.39 2.16; Si 2.50 1.26 1.42; W 1.86 -2.44 -0.79; W -2.78 1.09 1.07; W -1.21 -1.54 -2.58; Ta 0.05 1.53 -2.88; Ta -2.74 -1.83 -0.12; Ta -1.86 -1.00 2.68; Ta 3.39 -0.29 -0.45; W 1.92 -0.61 -2.82; W -2.95 0.47 -2.00"}}}, {"hop": 2, "cell": 1, "between_sites_of": "W", "no_barrier": "From both sites the guest relaxed to within 1 Å of one place, so it makes no hop between them.", "no_binding": "The guest's places with and without the vacancy are 1.9 Å apart, so the difference between two sites would count as binding.", "doubts": ["At the start, the guest lies over 1 Å from its place in the hop of the host's own atom."], "substitution_energy_eV": {"r²SCAN": 2.76, "PBEsol": 2.47, "RPBE": 2.53}, "barrier_of_the_host's_own_atom_eV": {"r²SCAN": 0.33, "PBEsol": 0.24, "RPBE": 0.26}, "vacancy's_formation_energy_with_no_guest_eV": {"r²SCAN": 2.27, "PBEsol": 2.39, "RPBE": 2.11}, "in_r²SCAN": {"with_no_vacancy": {"distance_from_the_site_Å": 0.1, "neighbours": {"Si": {"count": 3, "shortest_Å": 2.58, "mean_Å": 2.77}, "Ta": {"count": 8, "shortest_Å": 2.68, "mean_Å": 3.36}, "W": {"count": 5, "shortest_Å": 2.77, "mean_Å": 3.28}}, "charge_e": 0.73, "volume_Å³": 18.6, "moment_μB": 0.0}, "at_the_start": {"neighbours": {"Si": {"count": 3, "shortest_Å": 3.03, "mean_Å": 3.16}, "Ta": {"count": 8, "shortest_Å": 2.91, "mean_Å": 3.36}, "W": {"count": 4, "shortest_Å": 2.86, "mean_Å": 3.2}}, "charge_e": 0.82, "volume_Å³": 20.4, "moment_μB": 0.0, "atoms_near": "W -1.02 -1.07 2.45; Ta -0.01 1.54 2.47; Ta -0.77 -0.84 -2.68; W 2.27 1.85 0.76; Si -0.65 -2.93 0.39; W 2.10 -0.19 -2.25; Ta -2.71 -1.49 -0.18; Si -1.92 1.75 -1.70; Si 0.09 3.33 0.25; Ta 2.28 -0.50 2.41; Ta 1.99 -2.69 -0.36; Ta 0.52 2.43 -2.40"}}}, {"hop": 3, "cell": 2, "between_sites_of": "W", "no_barrier": "The guest hardly rests at its start, as its path rises by under 0.05 eV, on the band or in the single points.", "no_binding": "The pair falls from its start with hardly any barrier, so that is no resting place.", "substitution_energy_eV": {"r²SCAN": 2.98, "PBEsol": 2.6, "RPBE": 2.8}, "barrier_of_the_host's_own_atom_eV": {"r²SCAN": 2.77, "PBEsol": 2.74, "RPBE": 2.59}, "vacancy's_formation_energy_with_no_guest_eV": {"r²SCAN": 1.08, "PBEsol": 1.14, "RPBE": 1.03}, "in_r²SCAN": {"with_no_vacancy": {"distance_from_the_site_Å": 0.4, "neighbours": {"Si": {"count": 3, "shortest_Å": 2.89, "mean_Å": 2.92}, "Ta": {"count": 8, "shortest_Å": 2.69, "mean_Å": 3.33}, "W": {"count": 4, "shortest_Å": 2.77, "mean_Å": 3.0}}, "charge_e": 0.56, "volume_Å³": 18.9, "moment_μB": 0.0}, "at_the_start": {"neighbours": {"Si": {"count": 3, "shortest_Å": 2.84, "mean_Å": 2.92}, "Ta": {"count": 8, "shortest_Å": 2.67, "mean_Å": 3.33}, "W": {"count": 3, "shortest_Å": 2.86, "mean_Å": 3.01}}, "charge_e": 0.58, "volume_Å³": 19.9, "moment_μB": 0.0, "atoms_near": "Ta -1.79 0.15 -1.97; Si -0.68 -2.69 0.59; Ta 1.41 -0.03 -2.49; W 1.86 0.48 2.12; Si 2.84 0.19 -0.32; W -2.06 2.03 0.62; Si 0.34 2.67 1.43; Ta -2.48 -0.97 1.56; Ta 2.05 -2.26 0.77; W -0.64 0.87 3.02; Ta 0.54 3.06 -1.23; Ta 0.05 -1.99 2.94"}}}, {"hop": 4, "cell": 3, "between_sites_of": "Ta", "no_barrier": "From both sites the guest relaxed to within 1 Å of one place, so it makes no hop between them.", "substitution_energy_eV": {"r²SCAN": 3.44, "PBEsol": 2.93, "RPBE": 3.08}, "binding_to_the_vacancy_eV": {"r²SCAN": 1.97, "PBEsol": 1.74, "RPBE": 1.85}, "barrier_of_the_host's_own_atom_eV": {"r²SCAN": 1.41, "PBEsol": 1.34, "RPBE": 1.25}, "vacancy's_formation_energy_with_no_guest_eV": {"r²SCAN": 2.66, "PBEsol": 2.61, "RPBE": 2.42}, "in_r²SCAN": {"with_no_vacancy": {"distance_from_the_site_Å": 0.2, "neighbours": {"Si": {"count": 5, "shortest_Å": 2.77, "mean_Å": 2.89}, "Ta": {"count": 5, "shortest_Å": 2.66, "mean_Å": 3.12}, "W": {"count": 5, "shortest_Å": 2.88, "mean_Å": 3.12}}, "charge_e": 0.76, "volume_Å³": 17.7, "moment_μB": 0.0}, "at_the_start": {"neighbours": {"Si": {"count": 5, "shortest_Å": 2.76, "mean_Å": 3.07}, "Ta": {"count": 4, "shortest_Å": 3.18, "mean_Å": 3.41}, "W": {"count": 10, "shortest_Å": 3.03, "mean_Å": 3.56}}, "charge_e": 1.23, "volume_Å³": 19.7, "moment_μB": 0.0, "atoms_near": "Si 1.01 1.03 2.35; Si -0.02 -2.84 -0.11; W -0.14 -0.69 -2.95; Si -1.15 2.05 1.93; W 0.02 -1.81 2.54; Ta 0.42 2.30 -2.16; Ta -2.26 0.88 -2.06; W 0.80 3.06 0.72; Si -3.20 -0.67 -0.15; Si -1.50 3.04 -0.65; Ta -1.99 -2.27 -1.76; W 2.43 0.12 -2.54; W 3.04 1.83 -0.54; W -2.69 0.00 2.38"}}}], "run_times": ["r²SCAN relaxations and elastic bands in our DFT code, for a hop into a vacancy, 6 runs (99 atoms): 21 to 44 s each on one H100.", "searches for lower electronic states, and single points in r²SCAN, PBEsol and RPBE, in our DFT code, 6 runs (99 to 100 atoms): 38 to 137 s each on one H200.", "a search for paths on the learned potential PET-MAD-S 1.6, 4 runs (99 atoms): 66 to 492 s each on 4 vCPUs (AMD EPYC, Intel Xeon).", "searches for lower electronic states, and single points in r²SCAN, PBEsol and RPBE, in our DFT code, 9 runs (99 to 100 atoms): 43 to 131 s each on one H100.", "r²SCAN relaxations in our DFT code, of a guest on the host's site, 4 runs (100 atoms): 230 to 304 s each on 8 vCPUs (AMD EPYC 9755).", "r²SCAN relaxations and elastic bands in our DFT code, for a hop into a vacancy, 2 runs (99 atoms): 36 to 38 s each on one H200.", "r²SCAN relaxation of an element's crystal in our DFT code, 3 runs (1 to 4 atoms): 9 to 338 s each on 8 vCPUs (AMD EPYC).", "PBEsol relaxation of an element's crystal in our DFT code, 3 runs (1 to 4 atoms): 7 to 19 s each on 8 vCPUs (AMD EPYC).", "RPBE relaxation of an element's crystal in our DFT code, 3 runs (1 to 4 atoms): 8 to 20 s each on 8 vCPUs (AMD EPYC)."]}